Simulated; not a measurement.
{"formula": "TlGaSe2", "space_group": "C2/c", "property": "the band gap as a Kohn–Sham gap plus an explicit derivative discontinuity", "method": {"name": "the GLLB-SC potential, starting from the crystal as relaxed in r²SCAN+rVV10", "program": "GPAW 26.7.0", "run_in": "GLLB-SC", "in_general": "Kuisma and colleagues' potential (2010) models exact exchange, and jumps when an electron is added. It runs self-consistently on the ground state's structure, in any antiferromagnetic order, without spin–orbit coupling. Against measured gaps (Tran and Blaha's list, 2017), at measured cells, ours err by 0.35 eV without bias for 29 common s–p semiconductors. They average 0.8 eV too high for 19 wide-gap insulators, and 0.9 too low for four copper(I) compounds. GPAW gives the levels and the discontinuity, and our own scripts find the band edges. Any check in JDFTx uses pseudopotentials from an atomic solver of our own, since it can't read GPAW's files."}, "structure": {"cell": {"a": 10.753, "b": 10.746, "c": 15.628, "beta": 100.84}, "sites": [["Tl", "8f", 0.0471, 0.2002, 0.391], ["Tl", "8f", 0.2165, 0.4426, 0.119], ["Ga", "8f", 0.0999, 0.1839, 0.6622], ["Ga", "8f", 0.1475, 0.4311, 0.8405], ["Se", "4e", 0, 0.4337, 0.25], ["Se", "4e", 0, 0.9546, 0.25], ["Se", "8f", 0.0499, 0.306, 0.9361], ["Se", "8f", 0.2045, 0.0632, 0.5667], ["Se", "8f", 0.2391, 0.1936, 0.2469]], "relaxed_in": "r²SCAN+rVV10", "starting_structure": "a measured one from the Crystallography Open Database"}, "values": {"band_gap_in_GLLB-SC_in_eV": 2.23, "excess_of_the_least_direct_gap_over_the_band_gap_in_GLLB-SC_in_eV": 0}, "notes_on_the_results": {"notes": ["Band gap in GLLB-SC, by GPAW, on the structure that r²SCAN+rVV10 gave: 2.23 eV, direct, at Γ.", "The Kohn–Sham levels lie 1.62 eV apart, and the derivative discontinuity raises the empty ones by 0.61 eV.", "Band gap in r²SCAN+rVV10 itself, by our DFT code in the ground state: 1.52 eV, indirect, from Γ to a point near k = (0, 0.24, 0). Here k is in the reciprocal axes of the conventional cell."]}, "run_times": {"this_calculation": ["GPAW, GLLB-SC ground state and band-edge search (32 atoms, 16 k-points): 39 min on 16 vCPUs (AMD EPYC)."]}}